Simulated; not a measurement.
{"formula": "SnS2", "space_group": "R-3m", "property": "Mössbauer parameters", "of": {"nucleus": "119Sn"}, "method": {"name": "r²SCAN+rVV10", "program": "dft", "known_error": "In our tests its isomer shifts missed 27 measured ones by 0.12 mm/s on average, and its splittings were typically a quarter off, and too large for tin(II)."}, "notes": ["The parameters are for atoms at rest. Velocities are for the γ ray of 23.87 keV. The splitting has the sign of eQVzz, for the excited level's tabulated quadrupole moment Q of −132 mb (Stone, IAEA, INDC(NDS)-0833, 2021).", "The isomer shift is against CaSnO₃ or SnO₂, from the density at the nucleus by a straight line that is fitted to the measured shifts of 27 sites. How well it ranks similar crystals hasn't been tested.", "Spin–orbit coupling is left out, which can move the gradients at and beside Sn. In our tests it moved some heavy elements' by next to nothing, and Bi's in Bi₂Se₃ by over half.", "The remaining notes are on the crystal's structure and ground state.", "A crystal with this formula and space group has been made, but this one began from another, predicted structure, and needn't have the same arrangement of atoms.", "The gap in r²SCAN+rVV10 is typically 20 to 30% too narrow, by our tests."], "structure": {"cell": {"a": 3.661, "c": 18.062}, "sites": [["Sn", "3a", 0, 0, 0], ["S", "6c", 0, 0, 0.2524]], "relaxed_in": "r²SCAN+rVV10", "starting_structure": "a calculated one from the Open Quantum Materials Database"}, "values": {"sites": {"Sn": {"isomer_shift_mm_per_s": 1.07, "quadrupole_splitting_mm_per_s": -0.09, "Vzz_1e21_V_per_m2": 1.07, "asymmetry": 0, "Vzz_axis": "along c"}}}, "ground_state": {"method": "r²SCAN+rVV10", "program": "dft", "energy_above_hull_meV_per_atom": 0, "magnetic_order": "none"}, "notes_on_the_results": {"notes": ["By Löwdin's projections, Sn's valence shell holds 1.16 s and 2.00 p electrons, of which the p orbital along the axis of Vzz holds 0.66 electrons, and the two across it 0.67 each on average. These counts move charge from anions to cations, so they compare only between sites with like neighbours, and to about 0.03 electron. In our tests an imbalance of under 0.2 electron followed the gradient poorly. In a few test crystals an s electron was worth about +3.6 mm/s of shift, and a p electron −0.4."]}, "run_times": {"this_property": ["r²SCAN+rVV10 single point with electric field gradients (3 atoms, 500 k-points): 5 s on 4 vCPUs (AMD EPYC).", "r²SCAN+rVV10 single point (3 atoms, 500 k-points): 4 s on 4 vCPUs (AMD EPYC).", "Together these used 36 vCPU-seconds."]}}